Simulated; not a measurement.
{"formula": "CaCu2Si2", "space_group": "I4/mmm", "property": "surface energy and work function", "of": {"face": "(0 0 1)", "terminations": ["Ca, with Si at 1.19 Å beneath it as cut", "Si, with 2 Cu at 1.28 Å beneath it as cut"]}, "method": {"name": "r²SCAN on a slab", "program": "dft", "known_error": "In our r²SCAN tests, work functions were 0.2 eV too low on average and up to 0.7 (37 faces of 16 crystals), and five elements' mean surface energies within 21% of measurement; compounds' are untested."}, "notes": ["The surface stress is rough: in our test on one face of a metal, it went from 0.8 to 1.9 N/m with the mesh and the thickness.", "The cut breaks 24.6 Ca–Cu (3.18 Å), 24.6 Ca–Si (3.09 Å) and 6.1 Si–Si (2.37 Å) bonds per nm², for the two new faces together.", "The slab's two sides differ, so its energy and stress are their means, and any pair of numbers is in the order of the terminations.", "The slab is bare and stoichiometric. A learned potential (PET-OMat) chose its cut and starting positions, from which r²SCAN relaxed it, with its middle held. A reconstruction may have been missed, and no other thickness was tried."], "structure": {"cell": {"a": 4.035, "c": 9.855}, "sites": [["Ca", "2a", 0, 0, 0], ["Cu", "4d", 0, 0.5, 0.25], ["Si", "4e", 0, 0, 0.3798]], "relaxed_in": "r²SCAN", "starting_structure": "a measured one from the Crystallography Open Database", "slab": {"atoms": 15, "thickness_A": 14.8, "surface_cell": {"a": 4.04, "b": 4.04, "gamma": 90.0}}}, "values": {"mean_surface_energy_J_per_m2": 1.58, "work_function_eV": [2.73, 4.7], "mean_tensile_surface_stress_averaged_over_directions_N_per_m": 0.2, "outer_atoms_move_out_from_slab_middle_A": [{"Ca": -0.17}, {"Si": -0.19}]}, "ground_state": {"method": "r²SCAN", "program": "dft", "energy_above_hull_meV_per_atom": 0, "magnetic_order": "none"}, "notes_on_the_results": {"notes": ["Another cut of this face gives 1.62 J/m²."]}, "run_times": {"this_property": ["The learned potential PET-OMat, first guess at the structure, which DFT may not use (5 atoms): 9 s on 4 vCPUs (AMD EPYC).", "The learned potential PET-OMat, screening and relaxations of candidate slabs, 4 runs (at most 112 atoms): from 21 s (1 face) to 2.5 min (13 faces) on 16 vCPUs, summing to 4.1 min.", "r²SCAN relaxation in a fixed cell, 5 runs (cell with vacuum): from 18 s (15 atoms, 81 k-points, 4 steps) to 72 s (40 atoms, 35 k-points, 5 steps) on 16 vCPUs (AMD EPYC), summing to 3.6 min.", "r²SCAN single point, 6 runs: from 19 s (10 atoms, 1,372 k-points) to 71 s (40 atoms, 70 k-points, cell with vacuum) on 16 vCPUs (AMD EPYC), summing to 4.4 min.", "r²SCAN single point, 4 runs: from 19 s (5 atoms, 14×14×14 k-mesh) to 65 s (5 atoms, 2,548 k-points) on 4 vCPUs (AMD EPYC), summing to 2.7 min.", "Together these used 3.4 vCPU-hours.", "These runs were for 5 cuts of its faces together."]}}